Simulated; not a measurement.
{"formula": "TiH2", "space_group": "Fm-3m", "property": "relaxed structure and ground state", "method": {"name": "AM05", "program": "VASP 6.6.1", "in_general": "The crystal is relaxed with density functional theory in VASP, a plane-wave PAW code, using AM05, a GGA functional, with spin. DFT starts from a learned potential's guess (PET-MAD or PET-OMat) where that lies near the starting structure, and from the starting structure too where the guess goes far. A few collinear magnetic orders are tried wherever a moment survives, and the relaxation keeps the starting symmetry unless such an order lowers it. All this is at 0 K, for perfectly ordered crystals, without zero-point energy, spin–orbit coupling, a Hubbard U or long-range dispersion forces. VASP gives the energies, forces and stresses, and our own optimiser moves the atoms and the cell, with the stress corrected for the finite cutoff.", "caveats": ["H₂ and N₂ may have been run in smaller boxes in this functional, which moves their energies by about 4 and 3 meV per atom."]}, "values": {"volume_Å3_per_atom": 6.97, "density_g_per_cm3": 3.96, "formation_energy_eV_per_atom": -0.519, "band_gap_eV": 0.0, "magnetic_order": "none"}, "structure": {"cell": {"a": 4.374}, "sites": [["Ti", "4a", 0, 0, 0], ["H", "8c", 0.25, 0.25, 0.25]], "relaxed_in": "AM05", "starting_structure": "a calculated one from the Materials Project", "before_relaxation": {"space_group": "Fm-3m", "cell": {"a": 4.409}, "sites": [["Ti", "4a", 0, 0, 0], ["H", "8c", 0.25, 0.25, 0.25]]}}, "measured": ["Measured at an unlisted temperature, in space group I4/mmm: a = 3.193 Å and c = 4.267 Å (Yakel, Acta Crystallographica 11, 46, 1958; COD 2310984). That crystal had deuterium in place of hydrogen. The relaxed volume is 3.8% smaller. The relaxed crystal is more symmetric than the measured one: its cell's shape differs by strains of up to 3.8%."], "notes_on_the_results": {"notes": ["Relaxed TiH₂: space group Fm-3m, 3 atoms in the primitive cell, 6.97 Å³ per atom, 3.96 g/cm³", "Neighbours: Ti has 8 H at 1.89 Å and 12 Ti at 3.09 Å [TiH₈ cube]. H has 4 Ti at 1.89 Å.", "Formation energy: −0.519 eV per atom, from ω-Ti (space group P6/mmm; AM05 puts this form 16 meV per atom lower than hcp Ti) and H₂ molecules.", "Magnetism: no moments. No lower state came from starting with parallel spins. The first, coarse run had moments, which died in the relaxation.", "Band gap (AM05): none, so it is a metal. The density of states at the Fermi level, averaged over about 0.1 eV, is 0.67 per eV per atom."]}, "run_times": {"this_calculation": ["The learned potential PET-MAD, first guess at the structure, which DFT may not use (3 atoms): 11 s on 4 vCPUs (AMD EPYC).", "VASP, AM05 single point, 3 runs (3 atoms, light settings): from 10 s (10×10×10 k-mesh) to 13 s (10×10×10 k-mesh, spin-polarised) on 16 vCPUs (AMD EPYC), summing to 36 s.", "The learned potential PET-OMat, finite-difference Hessian to precondition DFT's relaxation, 3 runs (3 atoms): 8 to 9 s each on 4 vCPUs (AMD EPYC), summing to 26 s.", "VASP, AM05 relaxation, 3 runs (3 atoms, 3 steps): from 31 s (17×17×17 k-mesh) to 52 s (10×10×10 k-mesh, spin-polarised) on 16 vCPUs (AMD EPYC), summing to 2.0 min.", "VASP, AM05 single point with band energies (3 atoms, 13×13×13 k-mesh, bands at 177 k-points): 13 s on 16 vCPUs (AMD EPYC).", "Together these used 48 vCPU-minutes."]}}